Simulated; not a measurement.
{"formula": "LiAlGe", "space_group": "F-43m", "property": "second-order optical susceptibility", "method": {"name": "r²SCAN perturbation theory to third order, for the electrons at low frequency with the ions held", "program": "The DFT code, with our own scripts for the figures over directions", "known_error": "The error of these figures isn't known, since our tests against measurement counted no such run."}, "notes": ["The response has local fields but no excitons, and keeps r²SCAN's own gap, which is about 0.3 eV on its k-mesh, though a mesh can miss the band edges.", "A direction in square brackets is a lattice vector's."], "caution": "The crystal's structure or ground state is in some doubt; see the notes after the results.", "structure": {"cell": {"a": 5.968}, "sites": [["Li", "4a", 0, 0, 0], ["Al", "4b", 0.5, 0.5, 0.5], ["Ge", "4c", 0.25, 0.25, 0.25]], "relaxed_in": "r²SCAN", "starting_structure": "a measured one from the Crystallography Open Database"}, "values": {"powder_d_pm_per_V": null, "largest_d_with_pump_and_harmonic_polarised_alike_pm_per_V": null}, "ground_state": {"method": "r²SCAN", "program": "dft", "energy_above_hull_meV_per_atom": 0, "magnetic_order": "none"}, "notes_on_the_results": {"notes": ["This run failed a check, so its figures are only in these notes, as calculated, and aren't given as values. In r²SCAN the gap is only 0.30 eV, just under our limit of 0.3 eV, below which a response of third order may be far off.", "d = χ⁽²⁾/2 in pm/V, with x, y and z along a, b and c: d₁₄ = −99.9, and symmetry gives the rest.", "Kurtz and Perry's root mean square over orientations, as for a powder, is 84.4 pm/V. With the pump and its harmonic polarised alike, d reaches 115 pm/V, along [111].", "The electrons' refractive index at low frequency is 3.668. Miller's ratio, the powder's d over the cube of the mean susceptibility of 12.5, is 0.044 pm/V. The run bounds its own numerical error at 0.21 pm/V in an entry of d.", "The remaining notes are on the crystal's structure and ground state.", "Learned potentials relaxed some other structures of this formula and put them higher, and DFT didn't calculate them, so one may still be lower.", "In r²SCAN, a gap as narrow as this crystal's is often half the real one, or less."]}, "run_times": {"this_property": ["r²SCAN DFPT Raman tensors and χ⁽²⁾ with their ground state (3 atoms, 6×6×6 k-mesh, 10×10×10 k-mesh for the density and further k-points of its own for the field's response): 15 s on 16 vCPUs (AMD EPYC)."]}}